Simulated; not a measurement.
{"step": "Sc(cyclo[C(CH2)CHCHCHCH])* → Sc* + cyclo[C(CH2)CHCHCHCH]*", "covered_by": "N*, 14 in the cell, or 12.1 a nm²", "face": "Al₃Sc(111)", "about": "Part of a network of reactions for the thermal atomic layer deposition of Al3Sc on itself. The slab was cut from the crystal at rev-vdW-DF2's lattice (a = 4.094 Å), and is 7.3 Å thick, with its lowest 50% of atoms held and Al and Sc outermost. In rev-vdW-DF2 it had the lowest surface energy of 9 endings of 5 low-index faces that aren't polar, each in its smallest cell, at chemical potentials midway between those of the film's equilibria with its two neighbouring solids. In rev-vdW-DF2's tests of this slab with Cl, CO and an adatom, a finer k-mesh than the energies' moved an energy of adsorption by up to 0.03 eV (2.3%), a wider cell (where the site was the same) by 0.04 eV (2.8%), and more held layers by 0.11 eV (7.6%), where the percentages are of those energies' mean size.", "method": "Plane-wave PAW DFT in our DFT code. rev-vdW-DF2 made the structures and vibrations, from starts that learned potentials proposed, and r²SCAN+rVV10, optB88-vdW and RPBE are single points on those structures. optB88-vdW is close kin to rev-vdW-DF2, so their agreement shows little. RPBE has no dispersion, so it binds large fragments too weakly, to the slab and to each other. A star marks what is adsorbed. Energies are electronic, with no zero-point energy unless they say so. PET-MAD ran with D3 dispersion. The slab is Al48Sc16, with its lowest 32 atoms held, in a cell of 1.16 nm² by 27.5 Å, with a dipole correction. Its k-mesh is 2×2 shifted for structures and 3×3 shifted for energies, which are extrapolated from a Gaussian smearing of 0.2 eV. Each energy had a search for lower electronic states. rev-vdW-DF2's also tested for a magnet, and the other methods have spin only where it found one. In a bond or a structure the slab's atoms are marked (s) and the layer's (l), and z is from the slab's highest atom under the layer alone. Atoms count as bonded within 1.22 times the sum of their covalent radii plus 0.1 Å, and hollows of different stacking aren't told apart. Wavenumbers are with the slab held still, so by the reduced mass the stretch of a bond to one of its atoms is too low, by up to about half where that atom is much the lighter. The layer is held still too, so the stretch of a heavy atom's bond to one of its light atoms can be several times too low. The layer's copies are spectators, and whatever the equation names is added to them. Every structure has that same count, which stay whole on the slab but are arranged anew, and its energy is taken against the layer alone, as its own search arranged it, which needn't be the lowest way. What is added can squeeze the spectators into the rest of a small cell, which can cost more than on a wide face at this coverage. Only a metal atom that is added, bare or in a complex, may bond to spectators, and not if one of its ligands is their like. Any other bond to one counts as another species, and so as another step. Whether such a layer would form, or last at a process's temperature, isn't tested here. Each reactant and product is at its lowest found, in a cell of its own with the whole layer.", "the_layer_alone_in_rev-vdW-DF2": {"copies_by_their_bonds": {"N to 2 Al and 1 Sc": 7, "N to 3 Al and 1 Sc": 4, "N to 3 Al and 2 Sc": 2, "N to 3 Al": 1}, "copies_under_a_slab_atom": 6, "it_rebuilds_the_face": "It moves atoms of the slab by up to about 1.8 Å."}, "search": "The learned potential PET-MAD began 32 scans, tried tops in 112 further arrangements of the spectators, and refined the lowest. DFT tried 2 of its lowest paths, and a lower one may exist. Moves between sites, of the spectators too, are taken to be faster than the step.", "known_errors": ["Against 15 barriers of small molecules on Ru, Rh, Ir and NiAl, derived from measurements (three are those of functionals that match molecular beams, one of them RPBE), the mean absolute error was 0.41 eV (46% of the mean size) in rev-vdW-DF2, 0.50 (55%) in r²SCAN+rVV10, 0.35 (39%) in optB88-vdW and 0.16 (18%) in RPBE. On average rev-vdW-DF2 put the 7 from the gas 0.56 eV (77%) too low, the 5 splittings on the surface 0.29 eV (31%) too low and the 3 recombinations 0.28 eV (22%) too high. In rev-vdW-DF2, 29 differences between them of over 0.2 eV (0.87 on average) were 58% off, and 86% had the right sign. So rev-vdW-DF2 missed our pass mark (0.2 eV and 25%, with differences under 50% off and 85% right in sign). RPBE met it. Trends between faces are barely tested. No measured case had a halogen, a precursor or a large ligand, or was on Mo or a silicide.", "In all 26 whole reactions that were checked against tabulated enthalpies (of metal halides, carbonyls and RuO₄), all four methods put the way from the gaseous precursor to the film too far uphill, by a mean 1.6 to 1.9 eV a molecule (47% to 57% of the mean size). Their spread doesn't show this error, and how it's shared among the steps is unknown.", "That check is of clean faces. Among spectators only two values were checked, water's binding among O on Ru and CO's barrier to burning among O on Rh (with 0.44 of a layer, against the measured 0.5), and the mean absolute error was 0.18 eV (20% of the mean size) in rev-vdW-DF2, 0.33 (37%) in r²SCAN+rVV10, 0.18 (21%) in optB88-vdW and 0.27 (30%) in RPBE. These are too few for a pass.", "A lower arrangement may exist. A fragment that is no step's reactant has seldom had such a start.", "Of 161 random states and tops on covered faces, a search twice as long from another seed found one lower by over 0.1 eV for 29 (18%), by 1.12 eV at most, and only a higher one for 25. It found one for 1 of the 2 that had none.", "In 14 random cases with no spin in the narrower cells, VASP's r²SCAN+rVV10 gave the saddles' heights over their two ends within 0.008 eV of this program's on average (1.0% of their mean size), and 0.04 eV at worst."], "outcome": "The top is a saddle that was converged on DFT's forces, with a negative curvature along its mode. DFT relaxations from its two sides gave the structures before and after it. Those could stop at 0.05 eV/Å, so either may be a shelf and no true minimum.", "top_above_the_reactants_eV": {"covered": {"r²SCAN+rVV10": 2.83, "optB88-vdW": 2.7, "RPBE": 2.91}, "clean": {"rev-vdW-DF2": 1.93, "r²SCAN+rVV10": 2.31, "optB88-vdW": 1.94, "RPBE": 2.21}}, "top_above_the_products_eV": {"covered": {"r²SCAN+rVV10": 3.19, "optB88-vdW": 2.7, "RPBE": 2.81}, "clean": {"rev-vdW-DF2": 0.77, "r²SCAN+rVV10": 0.92, "optB88-vdW": 0.75, "RPBE": 0.78}}, "reaction_energy_eV": {"covered": {"rev-vdW-DF2": -0.08, "r²SCAN+rVV10": -0.36, "optB88-vdW": 0.0, "RPBE": 0.1, "range": "0.46 eV, 341% of their mean size (0.36 eV without RPBE)", "signs": "differ, but only by RPBE's"}, "clean": {"rev-vdW-DF2": 1.16, "optB88-vdW": 1.19, "RPBE": 1.44}}, "rise_of_the_top_from_the_clean_face_eV": {"r²SCAN+rVV10": -1.57, "optB88-vdW": -1.55, "RPBE": -1.22, "signs": "agree"}, "rates": {"about": "By transition-state theory, at kT/h over the highest in free energy of the top and the two sides, with no tunnelling, diffusion or count of equivalent paths. Where two fragments meet, a constant is per site, and is to be multiplied by both coverages. The adsorbate's atoms vibrate harmonically on a rigid slab, with imaginary modes and those under 50 cm⁻¹ raised to that, which understates the entropy of what is loosely bound. They leave out the layer's own vibrations and the entropy of its arrangements.", "°C": [200, 300, 400], "forward": {"rev-vdW-DF2_zero_point_change_to_the_top_eV": -0.05, "rev-vdW-DF2_prefactor_over_the_top_at_300_°C_per_s": "3.8e+12", "log10_rate_constant_per_s": {"rev-vdW-DF2": [-15.8, -10.8, -7.3], "r²SCAN+rVV10": [-17.1, -11.9, -8.2], "optB88-vdW": [-15.7, -10.7, -7.2], "RPBE": [-17.9, -12.5, -8.8], "range": [2.2, 1.8, 1.6], "range_without_RPBE": [1.4, 1.2, 1.0]}}, "backward": {"rev-vdW-DF2_zero_point_change_to_the_top_eV": -0.06, "rev-vdW-DF2_prefactor_over_the_top_at_300_°C_per_s": "1.3e+13", "log10_rate_constant_per_s": {"rev-vdW-DF2": [-16.0, -10.8, -7.2], "r²SCAN+rVV10": [-20.3, -14.4, -10.3], "optB88-vdW": [-15.0, -10.1, -6.6], "RPBE": [-16.2, -11.0, -7.4], "range": [5.3, 4.3, 3.7], "range_without_RPBE": [5.3, 4.3, 3.7]}}}, "in_rev-vdW-DF2": {"apart": {"Sc(cyclo[C(CH2)CHCHCHCH])*": "Sc to 4 Al and 2 Sc; C to 1 Al; Sc to a spectator's N (×2)", "Sc*": "Sc to 3 Al and 1 Sc; Sc to a spectator's N (×3)", "cyclo[C(CH2)CHCHCHCH]*": "C to 1 Al and 1 Sc; C to 1 Sc (×2); C to 1 Al (×2)"}, "along_the_path": {"before": {"eV_against_the_top_on_the_structures_mesh": -1.42, "parting_Sc1–C10_Å": 2.4, "bonded": "Sc to 3 Al and 1 Sc; C to 1 Al; Sc to a spectator's N (×2)"}, "top": {"eV_against_the_top_on_the_structures_mesh": 0.0, "parting_Sc1–C10_Å": 2.7, "bonded": "Sc to 2 Al and 1 Sc; C to 2 Al; C to 1 Al (×2); Sc to a spectator's N (×2)"}, "after": {"eV_against_the_top_on_the_structures_mesh": -0.48, "parting_Sc1–C10_Å": 3.55, "bonded": "Sc to 2 Al and 1 Sc; C to 1 Al (×4); Sc to a spectator's N (×2)"}}, "at_the_top": {"bonds_to_the_slab_Å": {"Sc1–Sc(s)": [2.72], "Sc1–Al(s)": [3.11, 3.24], "C2–Al(s)": [2.29, 2.39], "C5–Al(s)": [2.41], "C12–Al(s)": [2.21]}, "own_bonds_Å": {"C2–C5": 1.51, "C5–C6": 1.42, "C6–C8": 1.41, "Sc1–C10": 2.7, "C8–C10": 1.41, "C5–C12": 1.44, "C10–C12": 1.46}, "bader_charge_e": 0.01, "bader_charges_e": {"Sc1": 1.54, "C2": -0.67, "C5": -0.17, "C6": -0.07, "C8": -0.08, "C10": -0.25, "C12": -0.4}, "work_function_eV": {"the_layer_alone": 4.31, "with_it": 3.38}, "wavenumbers_cm-1": "58i 79 117 131 159 221 257 269 322 325 364 568 591 618 638 667 749 772 825 852 903 967 991 1029 1052 1062 1168 1222 1317 1342 1386 1396 1433 2909 2977 2991 3078 3084 3115", "to_the_nearest_spectators_Å": ["Sc1–N(l) 2.01", "Sc1–N(l) 2.03", "H7–N(l) 2.77"]}}, "doubts": ["Some of these results are doubtful; see the notes after them."], "notes_on_the_results": {"doubts": ["Sc(cyclo[C(CH2)CHCHCHCH])*, with the layer, moves an atom of the slab by about 2.27 Å, so it doesn't simply lie on the face as that was cut.", "Sc*, with the layer, moves an atom of the slab by about 1.9 Å, so it doesn't simply lie on the face as that was cut.", "cyclo[C(CH2)CHCHCHCH]*, with the layer, moves an atom of the slab by about 2.2 Å, so it doesn't simply lie on the face as that was cut.", "The top, with the layer, moves an atom of the slab by about 1.92 Å, so it doesn't simply lie on the face as that was cut."]}, "run_times": ["a search for a fragment's layers with the learned potential PET-MAD (84 atoms): 2,096 s on 16 vCPUs (AMD EPYC).", "anneals by molecular dynamics, and relaxations with a learned potential, and not DFT (78 atoms): 78 s on one shared H100.", "relaxations with a learned potential, and not DFT (78 atoms): 1 s on one shared H100.", "rev-vdW-DF2 relaxation of a slab in our DFT code, 5 runs (78 atoms): 49 to 89 s each on 16 vCPUs (AMD EPYC).", "rev-vdW-DF2 single point on a slab in our DFT code, with a search for lower electronic states, 4 runs (78 to 91 atoms): 16 to 263 s each on 16 vCPUs (AMD EPYC).", "a search for a fragment's poses with the learned potential PET-MAD (77 atoms): 878 s on 16 vCPUs (AMD EPYC).", "a search for a step's saddles with the learned potential PET-MAD, 2 runs (77 to 91 atoms): 1,958 to 2,048 s each on 16 vCPUs (AMD EPYC).", "a search for a fragment's poses among spectators with the learned potential PET-MAD (91 atoms): 804 s on 16 vCPUs (Intel Xeon).", "rev-vdW-DF2 search for a saddle and its ends in our DFT code, with the learned potential PET-MAD choosing the steps (91 atoms): 2,183 s on 16 vCPUs (Intel Xeon).", "r²SCAN+rVV10 single point on a slab in our DFT code, with a search for lower electronic states, 2 runs (78 to 91 atoms): 140 to 186 s each on 16 vCPUs (Intel Xeon).", "optB88-vdW single point on a slab in our DFT code, with a search for lower electronic states, 2 runs (78 to 91 atoms): 35 to 53 s each on 16 vCPUs (AMD EPYC, Intel Xeon).", "RPBE single point on a slab in our DFT code, with a search for lower electronic states, 2 runs (78 to 91 atoms): 35 to 38 s each on 16 vCPUs (Intel Xeon).", "rev-vdW-DF2 force constants of an adsorbate by finite differences in our DFT code, 3 runs (91 atoms): 364 to 1,047 s each on 16 vCPUs (AMD EPYC, Intel Xeon)."]}